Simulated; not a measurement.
{"series": "Adatoms on bare TaC(100)", "what_changes": "the adatom", "about": "These values are gathered from the members' own records, and the series may have further members that aren't given here. A pair of members is compared in the methods that have both. The methods disagree on it if two put it in opposite orders, each by more than any stated margin, and it's otherwise too close to tell if one is within that margin. Signs are counted likewise. A percentage is null where the mean size is within the margin. Agreement between methods doesn't show that they're right.", "quantities": [{"quantity": "barrier for hopping, in the easiest direction, in eV", "methods_and_checks": ["Plane-wave PAW in the DFT code. Sites and paths were searched on a learned potential that was corrected to each member's first method, and were converged in every semilocal one, while any hybrid's values are single points. A barrier for hopping is the highest saddle on the lowest route that was found from the adatom's lowest site to a copy of it, less that site's energy. On flat faces, mostly of metals, r²SCAN+rVV10's barriers have a median error of 26% against 87 measurements, which misses our mark of 20%. Only 9 of them weren't on metals."], "members": [{"member": "H", "r²SCAN+rVV10": 0.783, "rev-vdW-DF2": 0.678, "RPBE": 0.764}, {"member": "B", "r²SCAN+rVV10": 0.35, "rev-vdW-DF2": 0.321, "RPBE": 0.44}, {"member": "C", "r²SCAN+rVV10": 0.854, "rev-vdW-DF2": 0.825, "RPBE": 0.944}, {"member": "N", "r²SCAN+rVV10": 1.391, "rev-vdW-DF2": 1.353, "RPBE": 1.418}, {"member": "O", "r²SCAN+rVV10": 1.317, "rev-vdW-DF2": 1.188, "RPBE": 1.402}, {"member": "F", "r²SCAN+rVV10": 1.208, "rev-vdW-DF2": 1.112, "RPBE": 1.181}, {"member": "Na", "note": "Its own record lists a doubt.", "r²SCAN+rVV10": 0.12, "rev-vdW-DF2": 0.101, "RPBE": 0.083}, {"member": "Mg", "r²SCAN+rVV10": 0.272, "rev-vdW-DF2": 0.188, "RPBE": 0.187}, {"member": "Al", "r²SCAN+rVV10": 0.448, "rev-vdW-DF2": 0.378, "RPBE": 0.373}, {"member": "Si", "r²SCAN+rVV10": 0.656, "rev-vdW-DF2": 0.616, "RPBE": 0.576}, {"member": "P", "r²SCAN+rVV10": 0.962, "rev-vdW-DF2": 0.906, "RPBE": 0.844}, {"member": "S", "r²SCAN+rVV10": 0.481, "rev-vdW-DF2": 0.394, "RPBE": 0.522}, {"member": "Cl", "r²SCAN+rVV10": 0.528, "rev-vdW-DF2": 0.468, "RPBE": 0.531}, {"member": "Ti", "note": "Its own record lists a doubt.", "r²SCAN+rVV10": 0.321, "rev-vdW-DF2": 0.153, "RPBE": 0.199}, {"member": "V", "r²SCAN+rVV10": 0.271, "rev-vdW-DF2": 0.197, "RPBE": 0.254}, {"member": "Cr", "r²SCAN+rVV10": 0.299, "rev-vdW-DF2": 0.32, "RPBE": 0.34}, {"member": "Mn", "r²SCAN+rVV10": 0.183, "rev-vdW-DF2": 0.189, "RPBE": 0.175}, {"member": "Fe", "r²SCAN+rVV10": 0.455, "rev-vdW-DF2": 0.269, "RPBE": 0.32}, {"member": "Co", "note": "Its own record lists a doubt.", "r²SCAN+rVV10": 0.188, "rev-vdW-DF2": 0.099, "RPBE": 0.135}, {"member": "Ni", "note": "Its own record lists a doubt.", "r²SCAN+rVV10": 0.247, "rev-vdW-DF2": 0.291, "RPBE": 0.305}, {"member": "Cu", "r²SCAN+rVV10": 0.214, "rev-vdW-DF2": 0.159, "RPBE": 0.111}, {"member": "Zn", "r²SCAN+rVV10": 0.018, "rev-vdW-DF2": 0.032, "RPBE": 0.075}, {"member": "Ga", "r²SCAN+rVV10": 0.228, "rev-vdW-DF2": 0.186, "RPBE": 0.18}, {"member": "Ge", "r²SCAN+rVV10": 0.567, "rev-vdW-DF2": 0.529, "RPBE": 0.495}, {"member": "Zr", "r²SCAN+rVV10": 0.19, "rev-vdW-DF2": 0.112, "RPBE": 0.106}, {"member": "Nb", "r²SCAN+rVV10": 0.291, "rev-vdW-DF2": 0.176, "RPBE": 0.214}, {"member": "Mo", "r²SCAN+rVV10": 0.286, "rev-vdW-DF2": 0.165, "RPBE": 0.242}, {"member": "Ru", "r²SCAN+rVV10": 0.16, "rev-vdW-DF2": 0.191, "RPBE": 0.248}, {"member": "Rh", "r²SCAN+rVV10": 0.322, "rev-vdW-DF2": 0.364, "RPBE": 0.405}, {"member": "Pd", "r²SCAN+rVV10": 0.325, "rev-vdW-DF2": 0.356, "RPBE": 0.334}, {"member": "Ag", "r²SCAN+rVV10": 0.069, "rev-vdW-DF2": 0.075, "RPBE": 0.032}, {"member": "In", "r²SCAN+rVV10": 0.191, "rev-vdW-DF2": 0.168, "RPBE": 0.156}, {"member": "Sn", "r²SCAN+rVV10": 0.589, "rev-vdW-DF2": 0.551, "RPBE": 0.517}, {"member": "Sb", "r²SCAN+rVV10": 0.974, "rev-vdW-DF2": 0.895, "RPBE": 0.834}, {"member": "Hf", "r²SCAN+rVV10": 0.176, "rev-vdW-DF2": 0.118, "RPBE": 0.095}, {"member": "Ta", "r²SCAN+rVV10": 0.335, "rev-vdW-DF2": 0.307, "RPBE": 0.422}, {"member": "W", "r²SCAN+rVV10": 0.332, "rev-vdW-DF2": 0.3, "RPBE": 0.437}, {"member": "Re", "note": "Its own record lists a doubt.", "r²SCAN+rVV10": 0.389, "rev-vdW-DF2": 0.256, "RPBE": 0.321}, {"member": "Os", "r²SCAN+rVV10": 0.367, "rev-vdW-DF2": 0.371, "RPBE": 0.409}, {"member": "Ir", "r²SCAN+rVV10": 0.565, "rev-vdW-DF2": 0.569, "RPBE": 0.601}, {"member": "Pt", "r²SCAN+rVV10": 0.374, "rev-vdW-DF2": 0.372, "RPBE": 0.319}, {"member": "Au", "r²SCAN+rVV10": 0.072, "rev-vdW-DF2": 0.07, "RPBE": 0.087}, {"member": "Pb", "r²SCAN+rVV10": 0.475, "rev-vdW-DF2": 0.472, "RPBE": 0.431}, {"member": "Bi", "r²SCAN+rVV10": 0.869, "rev-vdW-DF2": 0.806, "RPBE": 0.742}], "agreement": {"margin": 0.02, "all methods": {"on_each_member's_sign": {"agree": 43, "disagree": 0, "too_close_to_tell": 1}, "on_each_pair's_order": {"agree": 789, "disagree": 71, "too_close_to_tell": 86}}, "rev-vdW-DF2 against r²SCAN+rVV10": {"on_each_member's_sign": {"agree": 43, "disagree": 0, "too_close_to_tell": 1}, "on_each_pair's_order": {"agree": 823, "disagree": 39, "too_close_to_tell": 84}, "mean_difference": -0.047, "mean_absolute_difference_as_percent_of_the_mean_size": 12.5, "mean_absolute_difference_in_changes_between_members_as_percent_of_their_mean_size": 17.9}, "RPBE against r²SCAN+rVV10": {"on_each_member's_sign": {"agree": 43, "disagree": 0, "too_close_to_tell": 1}, "on_each_pair's_order": {"agree": 817, "disagree": 49, "too_close_to_tell": 80}, "mean_difference": -0.0206, "mean_absolute_difference_as_percent_of_the_mean_size": 14.3, "mean_absolute_difference_in_changes_between_members_as_percent_of_their_mean_size": 23.5}}}, {"quantity": "adsorption energy, in eV", "methods_and_checks": ["Plane-wave PAW in the DFT code. Sites and paths were searched on a learned potential that was corrected to each member's first method, and were converged in every semilocal one, while any hybrid's values are single points. An adsorption energy is from the clean slab and the free atom, and is negative where the atom binds. Against 26 measured adsorption energies of metal atoms, nearly all on metals, r²SCAN+rVV10's median error is 26% (0.53 eV; always guessing the measured median gives 15%), and it binds too strongly in 21. That misses our mark of 10%."], "members": [{"member": "H", "r²SCAN+rVV10": -2.475, "rev-vdW-DF2": -2.465, "RPBE": -2.26}, {"member": "B", "r²SCAN+rVV10": -4.872, "rev-vdW-DF2": -4.756, "RPBE": -4.512}, {"member": "C", "r²SCAN+rVV10": -6.249, "rev-vdW-DF2": -6.382, "RPBE": -6.089}, {"member": "N", "r²SCAN+rVV10": -5.096, "rev-vdW-DF2": -5.414, "RPBE": -5.01}, {"member": "O", "r²SCAN+rVV10": -6.217, "rev-vdW-DF2": -6.271, "RPBE": -5.93}, {"member": "F", "r²SCAN+rVV10": -5.452, "rev-vdW-DF2": -5.479, "RPBE": -5.087}, {"member": "Na", "note": "Its own record lists a doubt.", "r²SCAN+rVV10": -1.266, "rev-vdW-DF2": -1.248, "RPBE": -0.924}, {"member": "Mg", "r²SCAN+rVV10": -1.255, "rev-vdW-DF2": -1.004, "RPBE": -0.663}, {"member": "Al", "r²SCAN+rVV10": -3.293, "rev-vdW-DF2": -3.042, "RPBE": -2.618}, {"member": "Si", "r²SCAN+rVV10": -4.729, "rev-vdW-DF2": -4.566, "RPBE": -4.048}, {"member": "P", "r²SCAN+rVV10": -4.291, "rev-vdW-DF2": -4.302, "RPBE": -3.688}, {"member": "S", "r²SCAN+rVV10": -4.292, "rev-vdW-DF2": -4.139, "RPBE": -3.804}, {"member": "Cl", "r²SCAN+rVV10": -4.04, "rev-vdW-DF2": -3.877, "RPBE": -3.512}, {"member": "Ti", "note": "Its own record lists a doubt.", "r²SCAN+rVV10": -3.515, "rev-vdW-DF2": -3.978, "RPBE": -3.324}, {"member": "V", "r²SCAN+rVV10": -2.941, "rev-vdW-DF2": -3.426, "RPBE": -2.765}, {"member": "Cr", "r²SCAN+rVV10": -1.89, "rev-vdW-DF2": -2.207, "RPBE": -1.595}, {"member": "Mn", "r²SCAN+rVV10": -2.161, "rev-vdW-DF2": -2.217, "RPBE": -1.693}, {"member": "Fe", "r²SCAN+rVV10": -3.173, "rev-vdW-DF2": -3.268, "RPBE": -2.611}, {"member": "Co", "note": "Its own record lists a doubt.", "r²SCAN+rVV10": -2.966, "rev-vdW-DF2": -3.536, "RPBE": -2.68}, {"member": "Ni", "note": "Its own record lists a doubt.", "r²SCAN+rVV10": -3.404, "rev-vdW-DF2": -3.759, "RPBE": -3.014}, {"member": "Cu", "r²SCAN+rVV10": -2.527, "rev-vdW-DF2": -2.308, "RPBE": -1.754}, {"member": "Zn", "r²SCAN+rVV10": -0.673, "rev-vdW-DF2": -0.484, "RPBE": -0.164}, {"member": "Ga", "r²SCAN+rVV10": -2.773, "rev-vdW-DF2": -2.55, "RPBE": -2.03}, {"member": "Ge", "r²SCAN+rVV10": -4.157, "rev-vdW-DF2": -3.997, "RPBE": -3.366}, {"member": "Zr", "r²SCAN+rVV10": -4.426, "rev-vdW-DF2": -4.863, "RPBE": -4.039}, {"member": "Nb", "r²SCAN+rVV10": -4.258, "rev-vdW-DF2": -4.848, "RPBE": -3.926}, {"member": "Mo", "r²SCAN+rVV10": -2.941, "rev-vdW-DF2": -3.747, "RPBE": -2.761}, {"member": "Ru", "r²SCAN+rVV10": -4.565, "rev-vdW-DF2": -5.193, "RPBE": -4.196}, {"member": "Rh", "r²SCAN+rVV10": -4.727, "rev-vdW-DF2": -5.183, "RPBE": -4.245}, {"member": "Pd", "r²SCAN+rVV10": -3.649, "rev-vdW-DF2": -3.45, "RPBE": -2.668}, {"member": "Ag", "r²SCAN+rVV10": -1.809, "rev-vdW-DF2": -1.719, "RPBE": -1.157}, {"member": "In", "r²SCAN+rVV10": -2.417, "rev-vdW-DF2": -2.278, "RPBE": -1.675}, {"member": "Sn", "r²SCAN+rVV10": -3.617, "rev-vdW-DF2": -3.516, "RPBE": -2.804}, {"member": "Sb", "r²SCAN+rVV10": -3.285, "rev-vdW-DF2": -3.347, "RPBE": -2.55}, {"member": "Hf", "r²SCAN+rVV10": -4.681, "rev-vdW-DF2": -4.687, "RPBE": -3.905}, {"member": "Ta", "r²SCAN+rVV10": -5.192, "rev-vdW-DF2": -5.404, "RPBE": -4.655}, {"member": "W", "r²SCAN+rVV10": -4.235, "rev-vdW-DF2": -4.984, "RPBE": -3.988}, {"member": "Re", "note": "Its own record lists a doubt.", "r²SCAN+rVV10": -4.267, "rev-vdW-DF2": -4.549, "RPBE": -3.586}, {"member": "Os", "r²SCAN+rVV10": -5.331, "rev-vdW-DF2": -5.75, "RPBE": -4.745}, {"member": "Ir", "r²SCAN+rVV10": -5.673, "rev-vdW-DF2": -6.026, "RPBE": -5.004}, {"member": "Pt", "r²SCAN+rVV10": -5.071, "rev-vdW-DF2": -5.067, "RPBE": -4.163}, {"member": "Au", "r²SCAN+rVV10": -2.892, "rev-vdW-DF2": -2.704, "RPBE": -2.127}, {"member": "Pb", "r²SCAN+rVV10": -3.156, "rev-vdW-DF2": -3.182, "RPBE": -2.434}, {"member": "Bi", "r²SCAN+rVV10": -2.839, "rev-vdW-DF2": -3.043, "RPBE": -2.206}], "agreement": {"margin": 0.02, "all methods": {"on_each_member's_sign": {"agree": 44, "disagree": 0}, "on_each_pair's_order": {"agree": 866, "disagree": 65, "too_close_to_tell": 15}}, "rev-vdW-DF2 against r²SCAN+rVV10": {"on_each_member's_sign": {"agree": 44, "disagree": 0}, "on_each_pair's_order": {"agree": 878, "disagree": 52, "too_close_to_tell": 16}, "mean_difference": -0.124, "mean_absolute_difference_as_percent_of_the_mean_size": 6.6, "mean_absolute_difference_in_changes_between_members_as_percent_of_their_mean_size": 22.0}, "RPBE against r²SCAN+rVV10": {"on_each_member's_sign": {"agree": 44, "disagree": 0}, "on_each_pair's_order": {"agree": 889, "disagree": 45, "too_close_to_tell": 12}, "mean_difference": 0.517, "mean_absolute_difference_as_percent_of_the_mean_size": 14.0, "mean_absolute_difference_in_changes_between_members_as_percent_of_their_mean_size": 17.2}}}]}